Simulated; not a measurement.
{"formula": "LaBi2F11", "space_group": "Ibam", "property": "electric field gradients and quadrupole couplings", "method": {"name": "r²SCAN", "program": "dft", "known_error": "In our tests on 74 crystals, 83 quadrupole couplings of various elements lay typically 10% from the measured ones, and within 25% four times in five, though small ones can be far off."}, "notes": ["The gradients are for atoms at rest. Vzz is the tensor's principal value of largest size. A coupling is the size of eQVzz/h, for the isotope's tabulated quadrupole moment Q (Stone, IAEA, INDC(NDS)-0833, 2021, and for Bi arXiv:2503.19488). A site's number counts its element's sites in the structure's order. The gradients are calculated with harder PAW data than usual, which can change the gradients at elements other than Bi by about a tenth.", "Spin–orbit coupling is left out, which can move the gradients at and beside Bi. In our tests it moved some heavy elements' by next to nothing, and Bi's in Bi₂Se₃ by over half."], "caution": "Some of these results are doubtful; see the notes after them.", "structure": {"cell": {"a": 8.195, "b": 10.43, "c": 11.291}, "sites": [["La", "4a", 0, 0, 0.25], ["Bi", "8j", 0.1394, 0.3198, 0], ["F", "4d", 0.5, 0, 0], ["F", "8j", 0.1353, 0.7193, 0], ["F", "16k", 0.0999, 0.1839, 0.139], ["F", "16k", 0.2273, 0.0729, 0.369]], "relaxed_in": "r²SCAN", "starting_structure": "a calculated one from the Alexandria database"}, "values": {"sites": {"La": {"Vzz_1e21_V_per_m2": 7.13, "asymmetry": 0.11, "isotope": "139La", "quadrupole_coupling_size_MHz": 35.5, "highest_NQR_line_MHz": 7.6}, "Bi": {"Vzz_1e21_V_per_m2": -4.53, "asymmetry": 0.05, "Vzz_axis": "at 72° to its shortest bond (to F)", "isotope": "209Bi", "quadrupole_coupling_size_MHz": 46.2, "highest_NQR_line_MHz": 7.7}, "F1": {"Vzz_1e21_V_per_m2": 23.0, "asymmetry": 0.15}, "F2": {"Vzz_1e21_V_per_m2": 18.3, "asymmetry": 0.01}, "F3": {"Vzz_1e21_V_per_m2": 13.4, "asymmetry": 0.17}, "F4": {"Vzz_1e21_V_per_m2": 12.5, "asymmetry": 0.14}}}, "ground_state": {"method": "r²SCAN", "program": "dft", "energy_above_hull_meV_per_atom": 51, "magnetic_order": "none"}, "notes_on_the_results": {"notes": ["Among the atoms of Bi, Vzz lies along 2 different directions.", "By Löwdin's projections, Bi's p orbital along the axis of Vzz holds 0.44 electrons, and the two across it 0.43 each on average. These counts move charge from anions to cations, so they compare only between sites with like neighbours, and to about 0.03 electron. In our tests an imbalance of under 0.2 electron followed the gradient poorly.", "At La, F1, F2, F3 and F4, a coarser mesh of k-points may change the gradient by up to a quarter, or by 0.04 × 10²¹ V/m² where it is small.", "The remaining notes are on the crystal's structure and ground state.", "The ground state's bands, in r²SCAN, touch or overlap only slightly, and that functional can close a real gap."]}, "run_times": {"this_property": ["r²SCAN single point with electric field gradients, 2 runs (28 atoms, 800 eV cutoff): 32 s (5×5×5 k-mesh) and 56 s (256 k-points) on 16 vCPUs (AMD EPYC).", "r²SCAN single point (28 atoms, 192 k-points): 27 s on 16 vCPUs (AMD EPYC).", "Together these used 31 vCPU-minutes."]}}